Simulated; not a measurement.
{"formula": "MnV2SbO8", "space_group": "Cmmm", "property": "band gap", "method": {"name": "HSE06, without phonons or spin–orbit coupling, but for the values that name the coupling", "program": "dft", "known_error": "In our tests on 44 magnetic insulators of 3d metals, HSE06 missed the measured gap, mostly an edge of absorption, by 0.7 eV on average, and was usually too wide."}, "notes": ["The least direct gap is taken within one spin.", "HSE06's band edges were sought on its k-mesh, at points where the ground state's bands lie at or near their edges, and where its own levels pointed to a narrower gap. So a place that symmetry doesn't fix is usually taken from those bands, and is only rough.", "HSE06 can hold up moments and open a false gap in a compound that is really a metal, as many with one d electron or a mixed valence are.", "That is with the moments along c, and is only an estimate, since a magnet's band edges may be other states in the two methods.", "Coordinates of k are in the reciprocal axes of the conventional cell.", "The remaining notes are on the crystal's structure and ground state.", "r²SCAN+U can choose the wrong magnetic order, or give one to a crystal that really has none."], "caution": "The crystal's structure or ground state is in some doubt; see the notes after the results.", "structure": {"cell": {"a": 6.335, "b": 6.369, "c": 6.142}, "sites": [["Mn", "2a", 0, 0, 0], ["V", "4l", 0, 0.5, 0.2427], ["Sb", "2d", 0, 0, 0.5], ["O", "4g", 0.3055, 0, 0], ["O", "4h", 0.3073, 0, 0.5], ["O", "8n", 0, 0.205, 0.2558]], "relaxed_in": "r²SCAN+U (U = 1.7 eV on Mn and 1 eV on V)", "starting_structure": "a calculated one from the Alexandria database"}, "values": {"band_gap_eV": 1.87, "gap_type": "indirect", "valence_top_at": "zone-boundary point k = (0.5, 0.5, 0)", "conduction_bottom_at": "Γ", "least_direct_gap_eV": 2.12, "least_direct_gap_at": "near k = (0, 0.47, 0)", "band_gap_with_spin_orbit_eV": 1.87, "sizes_of_the_largest_moments_within_atomic_spheres_μB": {"Mn": 3.36, "V": 0.86}}, "ground_state": {"method": "r²SCAN+U", "program": "dft", "energy_above_hull_meV_per_atom": 22, "band_gap_eV": 0.48, "band_gap_with_spin_orbit_eV": 0.49, "magnetic_order": "ferromagnetic"}, "notes_on_the_results": {"notes": ["Both edges belong to the majority spin.", "Spin–orbit coupling doesn't change the gap in r²SCAN+U on this structure, and so is taken not to change HSE06's.", "The remaining notes are on the crystal's structure and ground state.", "The gap depends on the magnetic order: on the k-points of the final runs in r²SCAN+U, an order with opposed spins at +6.7 meV per Mn or V atom has a gap about 0.5 eV wider than the given order's."]}, "run_times": {"this_property": ["HSE06 single point with band energies (12 atoms, 64 k-points, bands at 6 k-points, spin-polarised): 21 s on 16 vCPUs (AMD EPYC)."]}}